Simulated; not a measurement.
{"formula": "Sr2FeO4", "space_group": "I4/mmm", "property": "phonon spectrum", "method": {"name": "harmonic phonons by finite displacements in r²SCAN+U", "program": "Our DFT code for the forces and phonopy 4.13 for the interpolation, with our own scripts for the force constants and sums", "known_error": "In our tests of r²SCAN, 11 of 136 crystals with a measured structure had an imaginary mode, and in 7 crystals whose lowest mode was at 20i to 73i cm⁻¹, VASP's lay within 9 cm⁻¹ of it."}, "notes": ["The force constants are from frozen waves at 10 distinct wavevectors, on a superlattice that is at least 10 Å across.", "The electrons are smeared by 0.15 eV, which weakens any anomaly that comes from the Fermi surface.", "The zone's boundary is listed only where a wave doubles the cell.", "r²SCAN can invent an imaginary mode in a magnetic metal: in our test it gave a stable ferromagnet (hcp Co) a large one, in two programs.", "The k-points can move a metal's low modes far: in our tests a denser mesh raised one by half in one metal, and made a large imaginary one real in another.", "The dispersion's lines are in the reciprocal axes of the conventional cell, and run from Γ up to the wave that doubles the primitive cell. A point with * is interpolated, which is least sure for the lowest branches, and can make a real mode imaginary.", "A negative frequency is an imaginary one.", "Wavevectors q are in the reciprocal axes of the conventional cell.", "The remaining notes are on the crystal's structure and ground state.", "r²SCAN+U can choose the wrong magnetic order, or give one to a crystal that really has none."], "caution": "Some of these results are doubtful; see the notes after them.", "values": {"has_imaginary_modes": true, "most_imaginary_frequency_cm-1": -368, "most_imaginary_at": "q = (1/2, 1/2, 0)", "highest_frequency_cm-1": 607, "optical_frequencies_at_gamma_cm-1": [124, 124, 170, 170, 204, 218, 267, 267, 278, 278, 324, 324, 330, 393, 467, 499, 563, 563], "frequencies_at_zone_boundary_cm-1": {"q = (1/2, 1/2, 0)": [-368, 124, 127, 133, 147, 150, 170, 172, 175, 186, 218, 243, 275, 276, 365, 397, 404, 404, 408, 452, 462], "q = (1/2, 0, 1/2)": [-220, 112, 112, 121, 131, 156, 177, 180, 186, 237, 283, 285, 288, 324, 342, 367, 372, 437, 452, 495, 544], "q = (0, 0, 1)": [72, 72, 106, 106, 146, 167, 171, 171, 210, 263, 263, 278, 278, 324, 324, 330, 352, 432, 551, 563, 563]}, "dispersion_cm-1": {"(ζ, 0, 0)": {"ζ = 0": [0, 0, 0, 124, 124, 170, 170, 204, 218, 267, 267, 278, 278, 324, 324, 330, 393, 467, 499, 563, 563], "ζ = 1/4*": [79, 82, 115, 120, 128, 165, 191, 207, 218, 253, 281, 282, 302, 339, 361, 377, 397, 442, 470, 505, 604], "ζ = 1/2": [-216, 111, 112, 116, 142, 147, 177, 181, 187, 237, 279, 285, 288, 324, 342, 370, 377, 421, 471, 486, 544], "ζ = 3/4*": [96, 101, 108, 109, 165, 174, 187, 190, 210, 247, 274, 286, 305, 337, 344, 359, 405, 429, 475, 524, 607], "ζ = 1": [72, 72, 106, 106, 146, 167, 171, 171, 210, 263, 263, 278, 278, 324, 324, 330, 352, 432, 551, 563, 563]}, "(ζ, ζ, 0)": {"ζ = 0": [0, 0, 0, 124, 124, 170, 170, 204, 218, 267, 267, 278, 278, 324, 324, 330, 393, 467, 499, 563, 563], "ζ = 1/8*": [53, 62, 95, 120, 130, 172, 186, 214, 221, 255, 277, 284, 297, 326, 352, 364, 393, 468, 472, 565, 590], "ζ = 1/4": [94, 97, 121, 132, 138, 174, 201, 206, 228, 250, 266, 283, 342, 351, 380, 394, 396, 465, 466, 486, 563], "ζ = 3/8*": [-130, 119, 128, 137, 138, 140, 179, 186, 219, 223, 246, 261, 276, 359, 373, 389, 398, 398, 418, 458, 474], "ζ = 1/2": [-368, 124, 127, 133, 147, 150, 170, 172, 175, 186, 218, 243, 275, 276, 365, 397, 404, 404, 408, 452, 462]}, "(0, 0, ζ)": {"ζ = 0": [0, 0, 0, 124, 124, 170, 170, 204, 218, 267, 267, 278, 278, 324, 324, 330, 393, 467, 499, 563, 563], "ζ = 1/4*": [24, 24, 43, 123, 123, 170, 170, 201, 218, 266, 266, 278, 278, 324, 324, 330, 383, 460, 512, 563, 563], "ζ = 1/2": [45, 45, 85, 118, 118, 171, 171, 193, 218, 265, 265, 278, 278, 324, 324, 330, 365, 448, 532, 563, 563], "ζ = 3/4*": [63, 63, 111, 111, 122, 171, 171, 181, 213, 264, 264, 278, 278, 324, 324, 330, 354, 437, 546, 563, 563], "ζ = 1": [72, 72, 106, 106, 146, 167, 171, 171, 210, 263, 263, 278, 278, 324, 324, 330, 352, 432, 551, 563, 563]}}, "density_of_states": {"bin_width_cm-1": 40, "percent_of_modes": [0, 1, 10, 13, 12, 9, 7, 8, 7, 11, 6, 5, 4, 2, 2, 0], "percent_imaginary": 1.4}, "mean_frequency_cm-1": null, "zero_point_energy_meV_per_atom": null, "vibrational_entropy_J_per_K_mol_atoms": null, "isochoric_heat_capacity_J_per_K_mol_atoms": null}, "structure": {"cell": {"a": 3.855, "c": 12.431}, "sites": [["Sr", "4e", 0, 0, 0.3571], ["Fe", "2a", 0, 0, 0], ["O", "4c", 0, 0.5, 0], ["O", "4e", 0, 0, 0.1569]], "relaxed_in": "r²SCAN+U (U = 2.5 eV on Fe)", "starting_structure": "a calculated one from the Materials Project"}, "ground_state": {"method": "r²SCAN+U", "program": "our DFT code", "energy_above_hull_meV_per_atom": 0, "magnetic_order": "ferromagnetic", "kind_of_order_is_decided_in_this_method": false}, "notes_on_the_results": {"notes": ["The imaginary modes weren't calculated again with more k-points, although too few can make one where the bands are steep.", "There are imaginary modes at 4 of the 10 wavevectors that were calculated. The lowest calculated mode is 368i cm⁻¹ at q = (1/2, 1/2, 0). It has 100% of its kinetic energy on O, and moves the atoms mostly perpendicular to c. O moves furthest. So the crystal, as calculated, would distort at 0 K.", "The sums over the modes don't count as values, since they need every mode to be real. With every imaginary mode, which is 1.4% of all, taken as a real one of the same size, the sums over the zone give a mean frequency of 277 cm⁻¹, a zero-point energy of 51.6 meV per atom, and at 298 K an entropy of 23.1 and a heat capacity of 21.1 J/(K·mol of atoms).", "It's calculated as a metal, without LO–TO splitting, so if the real crystal has a gap, the top of each band of modes may be too low.", "The forces are those of its calculated ferromagnetic order at 0 K.", "The remaining notes are on the crystal's structure and ground state.", "The magnetic order is undecided, since the lowest states are too close to rank with confidence.", "The Fe ions lie on a symmetry axis and, by a rough count from the net moment, may have their d level partly filled, and no run started from a Jahn–Teller distortion that alternates from ion to ion. So r²SCAN+U could have missed a gap that needs such a distortion, or an order of the orbitals or charges.", "The crystal comes out as a metal with its U, which suits insulators: a U favours moments, and an order of charges or orbitals that would open a gap can be missed."]}, "run_times": {"this_property": ["Our DFT code, r²SCAN+U single point (7 atoms, 1,024 k-points, spin-polarised): 35 s on 4 vCPUs (AMD EPYC).", "Our DFT code, r²SCAN+U single point, 48 runs (spin-polarised): from 27 s (7 atoms, 1,024 k-points) to 3.5 min (28 atoms, 256 k-points) on 16 vCPUs, summing to 77 min.", "phonopy, phonon spectrum and thermal properties from given force constants (7 atoms): 2 s on 4 vCPUs (AMD EPYC).", "phonopy, phonon density of states from given force constants (7 atoms): 2 s on 4 vCPUs (AMD EPYC).", "phonopy, phonon dispersion from given force constants (7 atoms): 2 s on 4 vCPUs (AMD EPYC).", "Together these used 20 vCPU-hours."]}}